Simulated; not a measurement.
{"formula": "C15H21BrO", "space_group": "P2_1", "property": "refractive index and optical absorption", "method": {"name": "r²SCAN+rVV10 by independent particles, moved to HSE06's gap, without excitons, local fields, phonons or spin–orbit coupling", "program": "dft", "known_error": "In our tests on three crystals of molecules or rare-gas atoms the refractive index was 6 to 9% too high, partly because their relaxed cells are denser than the measured ones."}, "notes": ["The onsets rest on HSE06's gap, which is too narrow in such crystals, and leave out excitons, which lower a real edge and so take back much of that error, or reverse it. In our two tests, that gap lay 0.3 and 0.4 eV above the measured edge of absorption.", "Coordinates of k are in the reciprocal axes of the conventional cell.", "The remaining notes are on the crystal's structure and ground state.", "In a crystal of molecules, the gap in r²SCAN+rVV10 was typically 35 to 45% narrower than by G₀W₀ in our tests."], "caution": "Some of these results are doubtful; see the notes after them.", "values": {"refractive_index_at_long_wavelengths": 1.66, "electronic_permittivity": 2.77, "refractive_index_at_589_nm": 1.68, "refractive_index_at_589_nm_by_polarisation": {"at 33° from c": 1.66, "along b": 1.67, "at 35° from a": 1.71}, "birefringence_at_long_wavelengths": 0.048, "birefringence_at_589_nm": 0.052, "abbe_number": 58, "onset_of_direct_absorption_at_1_per_μm_eV": 5.57, "onset_above_band_gap_eV": 0.08, "onset_of_direct_absorption_at_10_per_μm_eV": 6.03, "direct_absorption_at_589_nm_per_μm": 0, "efficiency_of_an_ideal_solar_cell_0.5_μm_thick_by_direct_absorption_percent": 0.0}, "structure": {"cell": {"a": 7.034, "b": 12.124, "c": 7.399, "beta": 91.98}, "sites": [["C", "2a", 0.0086, 0, 0.3136], ["C", "2a", 0.0331, 0.5436, 0.5021], ["C", "2a", 0.0518, 0.6722, 0.5204], ["C", "2a", 0.0908, 0.9956, 0.6481], ["C", "2a", 0.1142, 0.5527, 0.833], ["C", "2a", 0.2568, 0.5398, 0.4832], ["C", "2a", 0.2634, 0.6559, 0.571], ["C", "2a", 0.3027, 0.5908, 0.7561], ["C", "2a", 0.3221, 0.7244, 0.019], ["C", "2a", 0.3753, 0.4922, 0.6423], ["C", "2a", 0.4071, 0.2042, 0.1933], ["C", "2a", 0.4145, 0.7382, 0.5177], ["C", "2a", 0.4352, 0.6438, 0.9043], ["C", "2a", 0.4772, 0.2925, 0.3231], ["C", "2a", 0.4788, 0.0521, 0.9767], ["H", "2a", 0.0407, 0.2148, 0.3861], ["H", "2a", 0.0595, 0.0333, 0.7777], ["H", "2a", 0.0361, 0.7105, 0.3869], ["H", "2a", 0.033, 0.6222, 0.8852], ["H", "2a", 0.0692, 0.9065, 0.6588], ["H", "2a", 0.1354, 0.494, 0.9436], ["H", "2a", 0.2411, 0.0092, 0.6226], ["H", "2a", 0.2302, 0.6796, 0.1095], ["H", "2a", 0.2312, 0.7793, 0.9371], ["H", "2a", 0.2979, 0.5268, 0.3439], ["H", "2a", 0.3456, 0.4092, 0.6925], ["H", "2a", 0.3183, 0.1445, 0.2622], ["H", "2a", 0.3498, 0.8017, 0.4307], ["H", "2a", 0.3567, 0.3384, 0.3736], ["H", "2a", 0.3768, 0.0025, 0.0499], ["H", "2a", 0.4175, 0.7753, 0.1031], ["H", "2a", 0.405, 0.0875, 0.8584], ["H", "2a", 0.4107, 0.4969, 0.0699], ["H", "2a", 0.4333, 0.8514, 0.7466], ["H", "2a", 0.473, 0.9976, 0.3841], ["H", "2a", 0.4811, 0.1951, 0.5639], ["O", "2a", 0.1295, 0.931, 0.284], ["Br", "2a", 0.2181, 0.2722, 0.0168]], "relaxed_in": "r²SCAN+rVV10", "starting_structure": "a measured one from the Crystallography Open Database"}, "ground_state": {"method": "r²SCAN+rVV10", "program": "dft", "energy_above_hull_meV_per_atom": 145, "magnetic_order": "none"}, "notes_on_the_results": {"notes": ["Every transition is moved up by 1.31 eV, which makes the least direct gap 5.52 eV, as in HSE06. The band gap in HSE06 is 5.49 eV, and without phonons nothing is absorbed between the two.", "The transition across r²SCAN+rVV10's least direct gap, at the zone-boundary point k = (0.5, 0, −0.5), is weak: its Kane energy 2|p|²/m is 0.01 eV, as a mean over polarisations. That is summed over the 2 transitions within about 0.03 eV of the lowest. The first transition at that point whose mean Kane energy is 1 eV or more lies 2.86 eV higher.", "Some polarisation reaches 1 per μm at 5.55 eV, but from 5.71 to 5.91 eV none does, and only at 5.99 eV do they all. The first polarisation lies at 34° from a and the last at 28° from c, 86° apart. In between, the strongest absorption falls back to 0.00 per μm, at 5.82 eV.", "Up to 13 eV, the mean ε₂, smoothed by 0.1 eV, has peaks of 0.40 at 6.1 eV, 0.58 at 6.9 eV, 0.85 at 7.8 eV and 2.5 at 8.8 eV.", "A weaker band lies below the main absorption, and the onset at 1 per μm may be either's.", "The remaining notes are on the crystal's structure and ground state.", "Its volume ends 7% smaller than in the measured structure from which it began. The calculation leaves out thermal and zero-point expansion."]}, "run_times": {"this_property": ["HSE06 single point with band energies (76 atoms, 8 k-points, bands at 4 k-points): 50 s on 16 vCPUs (Intel Xeon).", "r²SCAN+rVV10 single point with independent-particle optics (76 atoms, 36 k-points, 18-point k-mesh for the optics, 260 bands, k·p interpolation between the k-points): 97 s on 16 vCPUs (Intel Xeon).", "r²SCAN+rVV10 single point with independent-particle optics (76 atoms, 36 k-points, 1 k-point for the optics, 108 empty bands): 28 s on 16 vCPUs (AMD EPYC).", "Together these used 47 vCPU-minutes."]}}